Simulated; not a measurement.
{"formula": "CdVO3", "space_group": "Pnma", "property": "electric field gradients and quadrupole couplings", "method": {"name": "r²SCAN+U (U = 1 eV on V)", "program": "dft", "known_error": "In our tests on 74 crystals, none a known magnet or with a U, 83 quadrupole couplings lay typically 10% from the measured ones, but small ones can be far off, and in four salts with nearly degenerate d orbitals Fe's Mössbauer splittings were mostly 1.6 to 3 times too large."}, "notes": ["The gradients are for atoms at rest. Vzz is the tensor's principal value of largest size. A coupling is the size of eQVzz/h, for the isotope's tabulated quadrupole moment Q (Stone, IAEA, INDC(NDS)-0833, 2021). A site's number counts its element's sites in the structure's order.", "The gradients are those of the magnetic state, whose order, uneven filling of the orbitals or slight distortion can give a site a gradient or an asymmetry that the structure's symmetry forbids. Where it makes a site's atoms differ, the largest is given. An NQR line leaves out the hyperfine field of that order, which would split it.", "The remaining notes are on the crystal's structure and ground state.", "r²SCAN+U can choose the wrong magnetic order, or give one to a crystal that really has none.", "A U can give moments to a compound with one d electron that really has none, as it does the metal SrVO₃, and VO₂, whose ions really pair."], "caution": "Some of these results are doubtful; see the notes after them.", "structure": {"cell": {"a": 5.294, "b": 7.655, "c": 5.264}, "sites": [["Cd", "4c", 0.0368, 0.25, 0.4946], ["V", "4a", 0, 0, 0], ["O", "4c", 0.4694, 0.25, 0.589], ["O", "8d", 0.2151, 0.546, 0.6934]], "relaxed_in": "r²SCAN+U (U = 1 eV on V)", "starting_structure": "a calculated one from the Materials Project"}, "values": {"sites": {"Cd": {"Vzz_1e21_V_per_m2": -6.23, "asymmetry": 0.41}, "V": {"Vzz_1e21_V_per_m2": -3.23, "asymmetry": 0.73, "Vzz_axis": "towards a neighbouring O", "isotope": "51V", "quadrupole_coupling_size_MHz": 4.06, "highest_NQR_line_MHz": 0.821}, "O1": {"Vzz_1e21_V_per_m2": 3.11, "asymmetry": 0.6, "isotope": "17O", "quadrupole_coupling_size_MHz": 1.92, "highest_NQR_line_MHz": 0.544}, "O2": {"Vzz_1e21_V_per_m2": 1.9, "asymmetry": 0.92, "isotope": "17O", "quadrupole_coupling_size_MHz": 1.18, "highest_NQR_line_MHz": 0.315}}}, "ground_state": {"method": "r²SCAN+U", "program": "dft", "energy_above_hull_meV_per_atom": 45, "magnetic_order": "antiferromagnetic"}, "notes_on_the_results": {"notes": ["By Löwdin's projections, V's d orbitals hold 3.18 electrons, and dxy + dx²−y² − (dxz + dyz)/2 − dz² is −0.30, with z along the axis of Vzz. These counts move charge from anions to cations, so they compare only between sites with like neighbours, and to about 0.03 electron. A positive imbalance makes Vzz more positive, but uneven p orbitals, which aren't counted, often outweigh it.", "Where the asymmetry is near 1, Vzz's sign and axis say little.", "The remaining notes are on the crystal's structure and ground state.", "The crystal lies 45 meV per atom above another structure of this formula, a measured one (COD 1521695) in space group Pnma too but with its atoms arranged differently.", "The electrons with a U may settle in several states, and this is the lowest that a search found in this cell."]}, "run_times": {"this_property": ["r²SCAN+U single point with electric field gradients (20 atoms, 200 k-points, spin-polarised): 44 s on 16 vCPUs (AMD EPYC).", "r²SCAN+U single point (20 atoms, 200 k-points, spin-polarised): 34 s on 16 vCPUs (AMD EPYC).", "Together these used 21 vCPU-minutes."]}}